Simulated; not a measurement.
{"formula": "PbHgBr2", "space_group": "R-3m", "property": "effective masses", "method": {"name": "r²SCAN+rVV10 without spin–orbit coupling or phonons, as the bare bands' conductivity masses, averaged over each edge's carriers at 300 K", "program": "The DFT code and BoltzTraP2 26.3.1", "known_error": "Without spin–orbit coupling, masses in compounds of Tl, Pb, Bi, Po or At can be far off, and in our tests on two lead chalcogenides were about four times the measured ones or more."}, "notes": ["A carrier's mass is the harmonic mean over directions.", "The distance to the next band is the least at one k-point, among the states within 0.1 eV of the edge.", "Spin–orbit coupling on its heavy atoms can change the masses markedly.", "Coordinates of k are in the reciprocal axes of the conventional cell.", "The remaining notes are on the crystal's structure and ground state.", "Without spin–orbit coupling, the gap in r²SCAN+rVV10 of a compound of Pb, Bi or Po can be far wider than the real one, as it is in PbTe and Bi₂Te₃.", "With spin–orbit coupling a gap in r²SCAN+rVV10 is usually too narrow, so it needn't be nearer the real one than the gap without."], "caution": "The crystal's structure or ground state is in some doubt; see the notes after the results.", "values": {"electron_mass_mₑ": 0.38, "electron_masses_by_direction_mₑ": {"in the ab plane": 0.32, "along c": 0.65}, "electron_density_of_states_mass_mₑ": 0.39, "effective_density_of_conduction_states_at_300_K_per_cm3": 6e+18, "conduction_bottom_at": "Γ", "distance_to_the_next_conduction_band_eV": 1.62, "hole_mass_mₑ": 0.7, "hole_density_of_states_mass_mₑ": 1.5, "effective_density_of_valence_states_at_300_K_per_cm3": 4.7e+19, "valence_top_at": "zone-boundary point k = (0, 0.5, 1)", "distance_to_the_next_valence_band_eV": 1.69}, "structure": {"cell": {"a": 4.321, "c": 27.202}, "sites": [["Pb", "3a", 0, 0, 0], ["Hg", "3b", 0, 0, 0.5], ["Br", "6c", 0, 0, 0.27]], "relaxed_in": "r²SCAN+rVV10", "starting_structure": "a calculated one from the Alexandria database"}, "ground_state": {"method": "r²SCAN+rVV10", "program": "dft", "energy_above_hull_meV_per_atom": 132, "magnetic_order": "none"}, "notes_on_the_results": {"notes": ["The remaining notes are on the crystal's structure and ground state.", "The crystal's strongest bonds, judged by their lengths, formed layers before its relaxation, and now form a three-dimensional network."]}, "run_times": {"this_property": ["r²SCAN+rVV10 single point with band energies, 4 runs (4 atoms, 81 k-points): from 5 s (bands at 49 k-points) to 21 s (bands at 198 k-points) on 4 vCPUs (Intel Xeon), summing to 45 s.", "r²SCAN+rVV10 single point with band energies, 2 runs (4 atoms, 81 k-points, bands at 320 k-points): 8 to 9 s each on 16 vCPUs (Intel Xeon).", "BoltzTraP2, band interpolation and Boltzmann transport (4 atoms, 2 bands, 489 irreducible k-points): 23 s on 4 vCPUs (AMD EPYC).", "Together these used 9.1 vCPU-minutes."]}}